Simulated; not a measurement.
{"material": "amorphous SiO₂/largely crystalline HfO₂ with an oxide layer of 50% Bi and 50% Sn, at 3.6×10¹⁴ cations/cm²", "family": "thinner and thicker dipole layers between amorphous silica and largely crystalline hafnia", "design": {"dopant": "Bi", "codopant": "Sn", "share": 50, "cations": 4}, "added_cations_1e14_per_cm2": {"Bi": 1.81, "Sn": 1.81}, "method": "Learned potentials made this structure. NEP89 quenched the two films, and PET-MAD relaxed them, and then, with every mass set to 25 u, melted the middle of the stack at 5000 K, held it at 3200 K for 4.5 ps, cooled it to 1400 K in 9 ps and then to 100 K, and relaxed it. r²SCAN at 500 eV (PAW, Γ point, dipole correction) then relaxed it for up to 12 steps, towards 0.12 eV/Å. Atoms tagged 0 stayed where the potentials put them, and those tagged 2 moved as one body. The undoped stacks' and crystalline oxides' values were calculated beforehand in the DFT code, with the same PAW files. A threshold shift is the vacuum step of a blank, which is the same stack with a layer of HfO₂, less this stack's. The blank's layer has as many cations as this one. What HSE06 adds to the blank is taken from a blank with eight. No cell was tested for whether bonds still join the silica to the hafnia.", "check_against_measurements": "At this dose the method failed its check. With La, Al and Y, mean shifts from the blank were 0.165 V off, where predicting no shift gives 0.166, though the three came out in the measured order. From the stack with no layer, which wasn't the check's zero, they were 0.05 V off. The measured values were interpolated or scaled from other doses, and the other elements and quantities are unchecked at this one. No measured shift was compared for Bi. No measured shift was compared for Sn.", "limits": "There is no silicon channel, gate metal or fixed charge, and the layer was put at the interface by hand. The potentials have no explicit long-range electrostatics. PET-MAD's energies favour large dipoles more than r²SCAN's do, so it probably exaggerates differences between layers. The slab's free faces can set its gap. The melt's height is fixed by an assumed volume for each oxide, which the added thickness mostly repeats.", "note": "This is one small glass. Its step scatters from glass to glass by 0.6 to 1.2 V, depending on the layer, so only the mean of many is a prediction. A state's shares are as the DFT code divides it among the atoms, and another division would give other shares.", "zero_of_the_shifts": "The blank only adds HfO₂ to HfO₂, which should shift nothing, yet its vacuum step lies 0.21 ± 0.05 V from that of the stack with no layer, for an unknown cause. So the zero of these shifts is unsure by about that much, and those from the blank were mostly more negative than the measured ones. This layer's mean shift is negative from the blank and positive from the stack with no layer, so the calculation doesn't show which way it moves a threshold.", "threshold_shift_of_all_cells_V": {"mean": -0.192, "standard_error": 0.061, "cells": 123, "mean_from_the_stack_with_no_layer": 0.01}, "r2SCAN": {"vacuum_step_hafnia_less_silica_eV": -1.21, "slab_gap_eV": 3.389, "highest_filled_state_shares": {"O": 0.94, "Si": 0.0, "Hf": 0.06, "Sn": 0.0, "Bi": 0.0}, "lowest_empty_state_shares": {"O": 0.47, "Si": 0.0, "Hf": 0.29, "Sn": 0.24, "Bi": 0.0}, "threshold_shift_V": -0.659, "largest_force_left_eV_per_angstrom": 0.066, "dopants": {"Bi": {"effective_coordination_number": 2.97, "oxygen_bond_angstrom": 2.147, "share_of_its_oxygens_on_Si": 0.6, "share_of_its_oxygens_on_Hf": 0.6}, "Sn": {"effective_coordination_number": 4.78, "oxygen_bond_angstrom": 2.02, "share_of_its_oxygens_on_Si": 0.3, "share_of_its_oxygens_on_Hf": 0.7}}, "Si_O_Si_bridges": 41, "oxygens_on_one_Si": 14, "O_O_bonds": 0}, "structure_from_the_learned_potentials": {"cell_angstrom": [10.5, 10.5, 28.0], "elements": "O O O O Si O O Si Si Si O O Si O O O O Si Si O O O O O Si Si O Si O O O O O Si Si Si O Si Si Si Si O O O O O O Si O O O O O O O O O O Si Si Si O O Si O O Si O O O Si O O O Hf O O Hf O O O Hf O O Hf O Hf Hf O O O O Hf Hf Hf O O O Hf Hf O O O O O O O Hf Hf Hf Hf O O Hf Hf O O O O Hf O O Hf Hf O Hf O Hf O O O Hf O O O O O O Hf O O O O O Sn Bi O O O O Sn O Bi O O", "tags": "01001011111001110110111010011010100000000111001001101010000100000110111021211212122221222112111221122222221111111222111112112112121212122222121111111111111", "positions_angstrom": [[6.782, 2.084, 7.428], [0.674, 6.823, 10.617], [2.41, 1.189, 8.225], [6.141, 0.869, 5.188], [8.709, 5.347, 16.621], [6.708, 7.78, 6.457], [5.571, 0.146, 12.348], [10.01, 0.334, 11.767], [0.083, 5.498, 9.714], [5.367, 7.216, 10.716], [2.464, 3.668, 12.222], [4.824, 8.987, 5.309], [7.979, 6.825, 6.875], [7.55, 4.409, 15.726], [5.023, 6.908, 12.257], [9.014, 5.638, 10.128], [10.348, 5.186, 8.11], [2.424, 0.529, 9.69], [8.325, 7.074, 9.76], [9.706, 1.882, 7.831], [1.698, 1.77, 10.484], [8.986, 8.223, 10.659], [4.532, 6.181, 9.81], [5.014, 4.557, 7.625], [5.193, 10.38, 10.812], [10.426, 5.354, 6.495], [1.465, 5.712, 6.043], [2.196, 3.311, 10.665], [2.045, 9.477, 9.312], [2.702, 5.34, 8.321], [0.91, 4.24, 10.277], [10.083, 3.88, 5.938], [0.24, 1.293, 12.838], [9.359, 0.531, 8.665], [7.016, 2.098, 5.815], [4.957, 0.007, 5.916], [5.346, 5.989, 5.367], [6.513, 0.741, 8.285], [1.21, 9.049, 7.949], [5.143, 7.518, 5.976], [9.977, 2.309, 6.284], [6.84, 6.857, 10.25], [0.457, 9.491, 11.598], [7.571, 6.423, 17.14], [9.336, 6.486, 5.999], [7.905, 10.429, 8.304], [3.71, 0.416, 10.619], [2.366, 6.455, 7.194], [0.948, 1.643, 5.949], [5.188, 8.798, 10.436], [6.094, 0.834, 9.839], [7.331, 5.355, 7.064], [4.943, 4.376, 13.197], [8.602, 1.874, 5.475], [3.612, 3.638, 9.859], [1.222, 7.476, 7.739], [6.362, 3.542, 5.415], [3.753, 7.246, 6.84], [2.174, 0.802, 6.629], [4.633, 5.907, 13.478], [5.979, 4.816, 6.345], [10.334, 9.829, 8.224], [5.356, 10.391, 7.514], [4.13, 4.898, 8.942], [1.809, 9.721, 6.601], [3.036, 6.134, 13.911], [7.799, 2.791, 15.388], [3.577, 0.885, 5.809], [9.584, 0.85, 10.255], [7.48, 1.932, 16.796], [10.34, 7.974, 11.532], [8.545, 7.534, 8.194], [7.692, 5.567, 20.985], [4.54, 9.767, 18.283], [2.44, 6.686, 21.282], [2.322, 7.031, 19.266], [5.902, 4.147, 18.27], [9.442, 1.435, 21.283], [9.422, 9.375, 19.246], [7.69, 8.093, 20.793], [1.549, 8.013, 14.966], [4.19, 4.102, 22.382], [4.182, 2.846, 20.799], [5.94, 8.059, 22.745], [2.44, 1.437, 21.283], [4.346, 9.492, 15.777], [5.942, 6.685, 21.277], [4.189, 9.352, 22.38], [2.443, 5.252, 22.812], [9.552, 6.792, 19.181], [9.79, 6.058, 15.674], [0.687, 8.093, 20.796], [5.699, 5.41, 16.592], [10.177, 8.115, 15.053], [5.856, 0.068, 16.832], [5.943, 5.251, 22.805], [0.688, 2.843, 20.801], [4.222, 6.638, 17.111], [2.758, 0.05, 17.209], [5.941, 1.435, 21.282], [9.441, 2.808, 22.753], [2.438, 8.059, 22.751], [5.94, 10.499, 22.808], [2.441, 0.001, 22.809], [4.19, 0.32, 20.99], [7.69, 2.843, 20.798], [5.978, 1.713, 19.135], [0.512, 1.492, 14.84], [7.628, 2.907, 18.671], [0.925, 2.811, 18.584], [4.096, 7.884, 18.724], [5.995, 7.208, 19.143], [2.199, 0.611, 15.42], [0.69, 9.348, 22.38], [7.691, 9.347, 22.378], [9.441, 10.498, 22.81], [2.525, 3.898, 18.274], [0.948, 10.122, 18.127], [9.721, 8.326, 17.072], [7.95, 7.97, 18.658], [7.445, 9.751, 17.755], [7.691, 0.318, 20.991], [0.602, 8.152, 18.689], [3.435, 7.763, 15.556], [9.44, 8.056, 22.748], [9.545, 0.042, 17.552], [9.312, 1.719, 19.068], [7.692, 4.101, 22.378], [4.348, 1.533, 16.97], [9.44, 5.25, 22.807], [4.579, 4.001, 15.905], [0.691, 4.1, 22.384], [2.489, 1.501, 19.037], [5.94, 2.81, 22.75], [6.729, 2.278, 14.259], [0.691, 0.316, 20.99], [0.693, 5.565, 20.991], [2.439, 2.81, 22.755], [9.443, 6.684, 21.278], [4.182, 8.095, 20.796], [0.348, 1.84, 16.99], [4.19, 5.569, 20.99], [8.594, 10.38, 12.459], [6.873, 10.069, 15.175], [4.252, 2.843, 18.558], [1.283, 4.898, 13.474], [10.028, 7.54, 13.063], [5.276, 6.596, 14.826], [9.281, 2.628, 14.874], [1.792, 3.306, 14.735], [7.094, 0.448, 13.5], [9.072, 4.248, 17.8], [4.001, 2.795, 14.324], [9.957, 10.226, 15.411], [2.503, 8.464, 17.3]]}, "structure_after_r2SCAN": {"cell_angstrom": [10.5, 10.5, 28.0], "elements": "O O O O Si O O Si Si Si O O Si O O O O Si Si O O O O O Si Si O Si O O O O O Si Si Si O Si Si Si Si O O O O O O Si O O O O O O O O O O Si Si Si O O Si O O Si O O O Si O O O Hf O O Hf O O O Hf O O Hf O Hf Hf O O O O Hf Hf Hf O O O Hf Hf O O O O O O O Hf Hf Hf Hf O O Hf Hf O O O O Hf O O Hf Hf O Hf O Hf O O O Hf O O O O O O Hf O O O O O Sn Bi O O O O Sn O Bi O O", "tags": "01001011111001110110111010011010100000000111001001101010000100000110111021211212122221222112111221122222221111111222111112112112121212122222121111111111111", "positions_angstrom": [[6.782, 2.084, 7.428], [0.709, 6.785, 10.508], [2.41, 1.189, 8.225], [6.141, 0.869, 5.188], [9.002, 5.171, 16.434], [6.708, 7.78, 6.457], [5.643, 0.08, 12.335], [10.1, 0.249, 11.7], [0.11, 5.433, 9.705], [5.421, 7.173, 10.659], [2.573, 3.635, 12.185], [4.824, 8.987, 5.309], [7.979, 6.825, 6.875], [7.825, 4.258, 15.555], [5.18, 6.854, 12.215], [9.042, 5.562, 10.126], [10.348, 5.186, 8.11], [2.473, 0.5, 9.678], [8.343, 6.986, 9.733], [9.706, 1.882, 7.831], [1.764, 1.731, 10.487], [8.961, 8.115, 10.687], [4.464, 6.196, 9.816], [5.014, 4.557, 7.625], [5.248, 10.336, 10.796], [10.426, 5.354, 6.495], [1.465, 5.712, 6.043], [2.248, 3.276, 10.649], [2.08, 9.461, 9.282], [2.702, 5.34, 8.321], [0.945, 4.184, 10.266], [10.083, 3.88, 5.938], [0.396, 1.165, 12.75], [9.359, 0.531, 8.665], [7.016, 2.098, 5.815], [4.957, 0.007, 5.916], [5.346, 5.989, 5.367], [6.513, 0.741, 8.285], [1.21, 9.049, 7.949], [5.143, 7.518, 5.976], [9.977, 2.309, 6.284], [6.83, 6.715, 10.092], [0.514, 9.399, 11.47], [7.89, 6.275, 16.94], [9.336, 6.486, 5.999], [7.905, 10.429, 8.304], [3.752, 0.334, 10.614], [2.366, 6.455, 7.194], [0.948, 1.643, 5.949], [5.301, 8.763, 10.398], [6.11, 0.839, 9.841], [7.331, 5.355, 7.064], [5.179, 4.243, 13.041], [8.602, 1.874, 5.475], [3.643, 3.604, 9.813], [1.222, 7.476, 7.739], [6.362, 3.542, 5.415], [3.753, 7.246, 6.84], [2.174, 0.802, 6.629], [4.891, 5.763, 13.388], [5.979, 4.816, 6.345], [10.334, 9.829, 8.224], [5.356, 10.391, 7.514], [4.13, 4.898, 8.942], [1.809, 9.721, 6.601], [3.314, 5.963, 13.902], [8.099, 2.644, 15.235], [3.577, 0.885, 5.809], [9.618, 0.844, 10.243], [7.791, 1.769, 16.632], [10.385, 7.895, 11.451], [8.545, 7.534, 8.194], [8.014, 5.341, 20.789], [4.844, 9.581, 18.135], [2.762, 6.46, 21.086], [2.638, 6.814, 19.074], [6.22, 3.976, 18.141], [9.764, 1.209, 21.087], [9.762, 9.173, 19.102], [8.012, 7.867, 20.597], [1.799, 7.871, 14.816], [4.512, 3.876, 22.186], [4.504, 2.62, 20.603], [6.263, 7.833, 22.549], [2.762, 1.211, 21.087], [4.622, 9.344, 15.649], [6.264, 6.459, 21.081], [4.512, 9.126, 22.184], [2.765, 5.026, 22.616], [9.869, 6.591, 18.989], [10.12, 5.862, 15.517], [1.009, 7.867, 20.6], [6.005, 5.282, 16.467], [10.432, 8.001, 14.922], [6.164, -0.074, 16.77], [6.266, 5.025, 22.609], [1.01, 2.617, 20.605], [4.485, 6.46, 16.932], [3.061, -0.121, 17.016], [6.264, 1.209, 21.086], [9.763, 2.582, 22.557], [2.76, 7.833, 22.555], [6.262, 10.273, 22.612], [2.764, -0.225, 22.613], [4.512, 0.094, 20.794], [8.012, 2.617, 20.602], [6.295, 1.49, 18.91], [0.788, 1.347, 14.72], [7.956, 2.735, 18.495], [1.269, 2.608, 18.433], [4.403, 7.69, 18.541], [6.304, 6.982, 18.923], [2.485, 0.447, 15.238], [1.012, 9.122, 22.184], [8.013, 9.121, 22.182], [9.764, 10.272, 22.614], [2.86, 3.716, 18.144], [1.258, 9.931, 17.947], [9.991, 8.145, 16.923], [8.272, 7.788, 18.474], [7.771, 9.595, 17.647], [8.013, 0.092, 20.795], [0.92, 7.957, 18.508], [3.705, 7.62, 15.406], [9.762, 7.83, 22.552], [9.851, -0.13, 17.424], [9.63, 1.525, 18.896], [8.014, 3.875, 22.182], [4.64, 1.38, 16.789], [9.762, 5.024, 22.611], [4.903, 3.849, 15.789], [1.013, 3.874, 22.189], [2.814, 1.292, 18.845], [6.262, 2.584, 22.554], [7.014, 2.125, 14.128], [1.013, 0.09, 20.794], [1.015, 5.339, 20.796], [2.762, 2.584, 22.559], [9.765, 6.458, 21.082], [4.504, 7.869, 20.6], [0.649, 1.667, 16.846], [4.512, 5.343, 20.794], [8.721, 10.24, 12.409], [7.14, 9.864, 15.104], [4.584, 2.679, 18.373], [1.476, 4.81, 13.551], [10.167, 7.423, 12.978], [5.613, 6.428, 14.701], [9.601, 2.55, 14.764], [2.066, 3.162, 14.7], [7.217, 0.264, 13.44], [9.324, 4.077, 17.627], [4.265, 2.671, 14.214], [10.237, 10.091, 15.288], [2.797, 8.285, 17.142]]}, "run_times": ["melt and quench of 2 cells with the learned potential PET-MAD, 64 runs (155 atoms): 1,879 to 5,284 s each on 4 vCPUs (AMD EPYC, Intel Xeon).", "r²SCAN relaxation, 128 runs (155 atoms): 81 to 1,087 s each on 16 vCPUs (AMD EPYC, Intel Xeon).", "HSE06 single point, 4 runs (155 atoms): 502 to 830 s each on 16 vCPUs (AMD EPYC, Intel Xeon)."]}